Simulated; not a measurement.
{"material": "amorphous Ge₂₅Se₅₅Te₂₀", "nominal_atomic_percent": {"Ge": 25.0, "Se": 55.0, "Te": 20.0}, "how_its_cells_were_made": "A learned potential (a NEP) cooled 6 melts of about 100 atoms (starting temperature 1200 K) at 0.7 K/ps, under 0.3 GPa, and another, PET-MAD, annealed them. VASP, in r²SCAN+rVV10 without spin, then relaxed each glass's atoms and volume at 0 K. The melts were cooled under a load, which was chosen to bring six trial glasses near their measured densities. So fast a quench leaves more disorder than a real glass has, and the composition may really crystallise or unmix.", "cells": 6, "density": {"method": "The volume that VASP's r²SCAN+rVV10 gave after the learned potential's quench.", "known_error": "It was about 4% under the measured density in 32 chalcogenide glasses and films.", "g_per_cm3": 4.43}, "thermal_conductivity": {"method": "Calculated by the harmonic theory of Allen and Feldman, in r²SCAN+rVV10 without spin, by our plane-wave PAW DFT code. That relaxed each cell's atoms again at its volume, to 0.003 eV/Å, and found its force constants by perturbation theory, at 300 eV and Γ. They were interpolated to 4×4×4 wavevectors, with the long-ranged forces of the Born charges. A mode's diffusivity sums its couplings to the others by the heat flux, and we gave that sum's delta function a Gaussian's standard deviation of 0.36 meV, which is four spacings of the lower half of the modes. The modes have Bose–Einstein statistics, and the structure is frozen at every temperature. Anharmonicity, the long free paths of sound waves, any electrons' heat and a film's interfaces are left out.", "known_error": "It usually reads low, and it failed its check on changes. For about 35 chalcogenide glasses and films at room temperature, it gave a median of about 0.75 of the measured value, and 0.6 to 1.15 for eight in ten. Most bulk selenides read about 0.7, as did Ge₂Sb₂Te₅, the best-measured film, while one laboratory's films and two Te-rich glasses mostly read high. It followed the changes among bulk Ge–Ga–Se glasses, but among like tellurides it did worse than assuming none. Other temperatures are unchecked, and many such glasses soften or crystallise below 600 K.", "numerical_tests": "In tests on about ten chalcogenide cells, another k-point moved the value at 300 K by up to 4%, and the recommended 500 eV by about 1% at most. Leaving out the Born charges' forces lowered it by 2 to 6%. VASP's force constants, with our own sum, gave 7% more in one cell. Twice the atoms moved GeSe₂'s by −1 ± 3%.", "at_300_k_w_per_m_k": 0.13, "its_standard_error_over_the_cells": 0.003, "by_cell_at_300_k_w_per_m_k": {"1": 0.125, "2": 0.13, "3": 0.133, "4": 0.117, "5": 0.132, "6": 0.142}, "thermal_diffusivity_at_300_k_mm2_per_s": 0.108, "by_temperature_w_per_m_k": {"100 K": 0.117, "150 K": 0.124, "200 K": 0.127, "250 K": 0.129, "300 K": 0.13, "400 K": 0.131, "500 K": 0.131, "600 K": 0.132}}, "minimum_thermal_conductivity": {"method": "Cahill and Pohl's formula, for comparison, with the speeds of sound from Voigt's averages of VASP's r²SCAN+rVV10 elastic constants. For those a learned potential proposed how the ions follow a strain.", "known_error": "It reads high. For about 35 chalcogenides, the value at 300 K was a median 1.3 times the measured one, and 1.1 to 2.1 for eight in ten. Such cells' Young's moduli average about 14% under the measured ones, so the speeds are probably a little low.", "longitudinal_and_transverse_speeds_km_per_s": [2.11, 1.15], "at_300_k_w_per_m_k": 0.24, "at_high_temperature_w_per_m_k": 0.24}, "thermodynamics": {"method": "Our harmonic sums over the same r²SCAN+rVV10 modes of our DFT code, at constant volume.", "known_error": "They weren't checked against measurements. They leave out anharmonicity, expansion, the glass transition and the configurational entropy.", "heat_capacity_j_per_g_k": {"100 K": 0.201, "150 K": 0.238, "200 K": 0.256, "250 K": 0.266, "300 K": 0.272, "400 K": 0.278, "500 K": 0.281, "600 K": 0.283}, "vibrational_entropy_at_300_k_j_per_k_and_mole_of_atoms": 42.3, "zero_point_energy_mev_per_atom": 26.2}, "vibrations": {"method": "Our sums over the same harmonic r²SCAN+rVV10 modes and Allen–Feldman diffusivities of our DFT code, with the cells pooled. A participation ratio is 1 where all atoms share a mode's energy equally.", "known_error": "They weren't checked against measurements. In four cells of various glasses, VASP's wavenumbers agreed within about 5 cm⁻¹ (root mean square). So small a cell describes the lowest band poorly, and overstates a localised mode's participation ratio.", "columns": ["per cent of the modes", "their mean diffusivity in mm²/s", "per cent of the conductivity at 300 K", "their mean participation ratio at Γ", "per cent of the infrared intensity at Γ, by the Born charges of every cell"], "by_wavenumber_per_cm": {"0 to 20": [3.3, 0.416, 13.2, 0.37, 0.1], "20 to 40": [9.6, 0.256, 24.1, 0.42, 0.7], "40 to 60": [11.0, 0.189, 20.3, 0.42, 1.4], "60 to 80": [11.5, 0.145, 16.2, 0.43, 2.3], "80 to 100": [10.7, 0.105, 10.8, 0.4, 3.8], "100 to 120": [7.4, 0.07, 5.0, 0.34, 2.5], "120 to 140": [3.9, 0.047, 1.8, 0.23, 1.7], "140 to 160": [2.6, 0.011, 0.3, 0.11, 1.9], "160 to 180": [3.8, 0.013, 0.5, 0.1, 3.7], "180 to 200": [5.3, 0.014, 0.7, 0.1, 4.9], "200 to 220": [4.8, 0.011, 0.5, 0.08, 5.0], "220 to 240": [4.1, 0.01, 0.4, 0.07, 9.6], "240 to 260": [5.7, 0.039, 1.9, 0.14, 28.4], "260 to 280": [5.9, 0.046, 2.3, 0.16, 16.7], "280 to 300": [5.8, 0.029, 1.4, 0.14, 9.3], "300 to 320": [4.0, 0.024, 0.8, 0.11, 7.6], "320 to 340": [0.4, 0.003, 0.0, 0.05, 0.4]}}, "dielectric_response": {"method": "Perturbation theory in r²SCAN+rVV10 by our DFT code, on one shifted k-point, with the ions' part from the harmonic modes at Γ. One soft mode can dominate that part in a cell, so these are medians over every cell.", "known_error": "These weren't checked against measurements, and defect levels in a quenched cell's gap can inflate them. In 99 chalcogenide cells the electronic constant was a median 6% above that of a method in VASP, and the static one 9%. In cells 2, 3, 5 and 6, the program warned that the k-points may be too few for this response.", "electronic_dielectric_constant": 7.68, "static_dielectric_constant": 11.1, "mean_born_charges_e": {"Ge": 2.42, "Se": -1.19, "Te": 0.28}}, "run_times": ["r²SCAN+rVV10 relaxation, perturbation theory with a field and Allen–Feldman sums in our DFT code, 6 runs (100 atoms): 1,267 to 3,236 s each on 16 vCPUs (AMD EPYC)."]}